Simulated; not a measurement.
{"material": "amorphous Be₀.₈Si₀.₂O₁.₂ on Si", "family": "amorphous insulators on silicon, germanium and other cubic channels", "design": {"channel": "Si", "host": "Be", "guest": "Si", "share": 0.2, "nitrogen": 0}, "what": "one periodic stack of amorphous Be₀.₈Si₀.₂O₁.₂ and Si(001), with two interfaces", "formula": "Be56O100Si102", "method": "A stack is periodic, with two abrupt interfaces on Si(001), and has no native oxide, interlayer, hydrogen or fixed charge. The insulator has just enough extra anions to take the electrons of the faces' cut bonds. The insulator was melted and quenched between the faces by the learned potential PET-MAD, with every mass set to 25 u, under restraints that keep the channel whole, its back bonds free of anions, the anions apart and the film unpolarised. Then r²SCAN relaxed it for up to about eight steps at one k-point, with the channel's inner planes held, and lined up the two sides by the potentials at their atoms. The insulator's edges are medians over 6 cells of the glass alone, which PET-MAD quenched and r²SCAN relaxed. They are from PBE0 with 1/ε∞ of exact exchange, in one snapshot of PET-MAD's zero-point and 300 K vibrations. The channel's edges are HSE06's at r²SCAN's lattice, with the valence edge raised as spin–orbit coupling raises r²SCAN's. The code is our DFT code, but for the channel's lattice and spin–orbit shift and the glass's ε∞, which are VASP's.", "check_against_measurements": {"summary": "This method failed its check, against internal photoemission from one group on 12 channels and photoemission from seven groups on silicon. Between channels, a change in the insulator's conduction edge over the channel's valence edge was 0.68 eV off (root mean square), where 0.5 was allowed and predicting no change gives 0.70. A change of insulator was 0.69 eV off for electrons, against 0.64, and 0.87 for holes, against 0.92. Without silica, both were about twice as far off as predicting no change. Against internal photoemission, the conduction edges of insulators other than silica lay 0.5 eV too low on silicon, on average, and 0.5 eV too high on germanium. Barriers for holes were 0.7 eV too high on average, and Al₂O₃'s and HfO₂'s on silicon 0.9 to 2.3 eV too high. Nine of the alloy channels weren't compared, SiGe among them. The channel's gap, which the barrier for electrons subtracts, is unchecked, as are the density, the permittivity and the bonds.", "properties": {}}, "caveats": ["The potential feels no long-range field, and it sets where the ions near the interface end up, and so the interface's dipole. Melting eight pairs again in r²SCAN moved their mean barriers by up to 0.7 eV, and the standard errors leave that out.", "A stack has a gap if r²SCAN gives it over 0.3 eV at its one k-point. The others are averaged in, and the mean is unsound if they are the majority.", "By our own rule, a cell is partly crystallised if its cations' strongest Bragg peak is over half a perfect crystal's. Glassy ones have 0.15 to 0.4 of it, and some lie between.", "The hybrid's gaps of these glasses can miss those of real films by about 2 eV either way. Silica's is 9.9 eV against a measured 8.9 (Afanas'ev and Stesmans, 2000)."], "this_stack": {"electron_barrier_ev": 2.374, "hole_barrier_ev": 4.864, "r2scan_gap_at_one_k_point_ev": 1.1}, "mean_of_all_stacks": {"electron_barrier_ev": 2.344, "hole_barrier_ev": 4.894, "percent_with_a_gap": 80.0}, "partly_crystallised": false, "strongest_bragg_peak_of_the_cations": 0.185, "mean_atom_of_the_channel_faces": {"bonds_to_insulator_anions": 2.0, "bonds_to_insulator_cations": 0.0, "bonds_along_the_face": 0.0, "share_with_under_four_bonds": 0.0}, "largest_force_left_ev_angstrom": 0.101, "quench_ps": 14.1, "structure_from_learned_potential": {"lattice_angstrom": [[10.88, 0.0, 0.0], [0.0, 10.88, 0.0], [0.0, 0.0, 31.387]], "sites_fractional": [["Si", 0.9724, 0.9861, 0.4367], ["Si", 0.2718, 0.2865, 0.4399], ["Si", 0.9744, 0.4574, 0.4357], ["Si", 0.2665, 0.7821, 0.4354], ["Si", 0.4861, 0.972, 0.4325], ["Si", 0.7519, 0.2689, 0.4331], ["Si", 0.4808, 0.4941, 0.4329], ["Si", 0.77, 0.7727, 0.4382], ["Si", 0.1236, 0.3683, 0.3915], ["Si", 0.374, 0.1287, 0.3962], ["Si", 0.1222, 0.8848, 0.3923], ["Si", 0.3673, 0.6321, 0.3912], ["Si", 0.619, 0.3816, 0.3894], ["Si", 0.8657, 0.1245, 0.392], ["Si", 0.6283, 0.8679, 0.3897], ["Si", 0.8783, 0.6238, 0.3962], ["Si", 0.9977, 0.2443, 0.3479], ["Si", 0.2498, 0.0067, 0.3489], ["Si", 0.0019, 0.749, 0.3495], ["Si", 0.2463, 0.5009, 0.348], ["Si", 0.4978, 0.2485, 0.3482], ["Si", 0.7475, 0.9991, 0.3468], ["Si", 0.4988, 0.7469, 0.3467], ["Si", 0.7522, 0.5043, 0.3484], ["Si", 0.125, 0.125, 0.3033], ["Si", 0.375, 0.375, 0.3033], ["Si", 0.125, 0.625, 0.3033], ["Si", 0.375, 0.875, 0.3033], ["Si", 0.625, 0.125, 0.3033], ["Si", 0.875, 0.375, 0.3033], ["Si", 0.625, 0.625, 0.3033], ["Si", 0.875, 0.875, 0.3033], ["Si", 0.0, 0.0, 0.26], ["Si", 0.25, 0.25, 0.26], ["Si", 0.0, 0.5, 0.26], ["Si", 0.25, 0.75, 0.26], ["Si", 0.5, 0.0, 0.26], ["Si", 0.75, 0.25, 0.26], ["Si", 0.5, 0.5, 0.26], ["Si", 0.75, 0.75, 0.26], ["Si", 0.125, 0.375, 0.2166], ["Si", 0.375, 0.125, 0.2166], ["Si", 0.125, 0.875, 0.2166], ["Si", 0.375, 0.625, 0.2166], ["Si", 0.625, 0.375, 0.2166], ["Si", 0.875, 0.125, 0.2166], ["Si", 0.625, 0.875, 0.2166], ["Si", 0.875, 0.625, 0.2166], ["Si", 0.0, 0.25, 0.1733], ["Si", 0.25, 0.0, 0.1733], ["Si", 0.0, 0.75, 0.1733], ["Si", 0.25, 0.5, 0.1733], ["Si", 0.5, 0.25, 0.1733], ["Si", 0.75, 0.0, 0.1733], ["Si", 0.5, 0.75, 0.1733], ["Si", 0.75, 0.5, 0.1733], ["Si", 0.125, 0.125, 0.13], ["Si", 0.375, 0.375, 0.13], ["Si", 0.125, 0.625, 0.13], ["Si", 0.375, 0.875, 0.13], ["Si", 0.625, 0.125, 0.13], ["Si", 0.875, 0.375, 0.13], ["Si", 0.625, 0.625, 0.13], ["Si", 0.875, 0.875, 0.13], ["Si", 0.0048, 0.9911, 0.0883], ["Si", 0.2435, 0.258, 0.0899], ["Si", 0.0012, 0.4993, 0.0871], ["Si", 0.2522, 0.7487, 0.0838], ["Si", 0.5093, 0.9918, 0.0874], ["Si", 0.7516, 0.2504, 0.0882], ["Si", 0.4998, 0.5013, 0.0859], ["Si", 0.7512, 0.7566, 0.0846], ["Si", 0.137, 0.391, 0.043], ["Si", 0.372, 0.1229, 0.0553], ["Si", 0.1148, 0.8652, 0.0409], ["Si", 0.3851, 0.6303, 0.0387], ["Si", 0.6237, 0.3677, 0.0446], ["Si", 0.8889, 0.129, 0.0501], ["Si", 0.6403, 0.8927, 0.0369], ["Si", 0.8777, 0.6225, 0.0446], ["Si", 0.0393, 0.2284, 0.0108], ["Si", 0.2395, 0.0165, 0.012], ["Si", 0.0007, 0.7256, 0.9943], ["Si", 0.283, 0.4834, 0.9947], ["Si", 0.4684, 0.2565, 0.0096], ["Si", 0.7692, 0.052, 0.9952], ["Si", 0.5456, 0.7281, 0.9979], ["Si", 0.7384, 0.5064, 0.0043], ["O", 0.253, 0.6481, 0.8096], ["O", 0.3803, 0.8754, 0.4483], ["O", 0.861, 0.3643, 0.4477], ["Be", 0.1966, 0.877, 0.6292], ["O", 0.6934, 0.8598, 0.5804], ["O", 0.2396, 0.4087, 0.8223], ["O", 0.8874, 0.5648, 0.8864], ["O", 0.2972, 0.6256, 0.6523], ["Be", 0.8173, 0.4771, 0.9174], ["Be", 0.526, 0.755, 0.7458], ["O", 0.0858, 0.3676, 0.5585], ["Si", 0.4736, 0.128, 0.734], ["O", 0.572, 0.2344, 0.8924], ["O", 0.8219, 0.0227, 0.7585], ["O", 0.0625, 0.4872, 0.7898], ["O", 0.8715, 0.9978, 0.5475], ["O", 0.9884, 0.9477, 0.8154], ["Be", 0.2034, 0.1357, 0.7323], ["O", 0.0199, 0.0525, 0.4811], ["Be", 0.67, 0.9706, 0.7567], ["Be", 0.1304, 0.9019, 0.7281], ["Be", 0.6381, 0.1523, 0.5915], ["Be", 0.7381, 0.9729, 0.5511], ["O", 0.6313, 0.8523, 0.7308], ["O", 0.195, 0.0937, 0.8268], ["Be", 0.5438, 0.0698, 0.655], ["O", 0.3258, 0.1281, 0.9044], ["Be", 0.2118, 0.5292, 0.7894], ["O", 0.7353, 0.9012, 0.8187], ["O", 0.9653, 0.2519, 0.9665], ["Be", 0.7877, 0.0936, 0.6581], ["O", 0.0691, 0.434, 0.6852], ["Be", 0.6854, 0.8852, 0.6862], ["O", 0.0583, 0.556, 0.6129], ["O", 0.3927, 0.2302, 0.8325], ["Be", 0.3031, 0.3771, 0.7346], ["O", 0.6426, 0.6144, 0.9879], ["O", 0.9896, 0.3006, 0.8343], ["O", 0.6882, 0.2174, 0.4766], ["Be", 0.4118, 0.0644, 0.9418], ["Be", 0.5055, 0.5076, 0.7502], ["O", 0.6498, 0.0899, 0.5469], ["O", 0.1675, 0.7649, 0.6045], ["O", 0.5117, 0.7491, 0.6258], ["O", 0.6713, 0.0198, 0.6677], ["O", 0.6672, 0.378, 0.6649], ["Si", 0.0101, 0.0219, 0.5323], ["Be", 0.7929, 0.6708, 0.6497], ["Si", 0.4168, 0.8749, 0.8364], ["O", 0.8427, 0.9791, 0.9597], ["O", 0.6861, 0.4727, 0.8951], ["Be", 0.0511, 0.8244, 0.803], ["O", 0.7101, 0.7258, 0.4816], ["Be", 0.689, 0.803, 0.8504], ["O", 0.5825, 0.078, 0.7622], ["Si", 0.8572, 0.2564, 0.8494], ["O", 0.7206, 0.1774, 0.967], ["O", 0.5122, 0.7828, 0.9503], ["O", 0.4179, 0.403, 0.7709], ["Si", 0.3858, 0.3713, 0.8203], ["O", 0.7305, 0.3271, 0.8355], ["O", 0.9918, 0.6996, 0.8196], ["Be", 0.9898, 0.4399, 0.5867], ["O", 0.2992, 0.9949, 0.9645], ["O", 0.0575, 0.103, 0.7546], ["O", 0.4197, 0.7197, 0.7074], ["Si", 0.9637, 0.5981, 0.7804], ["O", 0.8045, 0.4293, 0.9641], ["O", 0.8229, 0.5703, 0.7754], ["Be", 0.0868, 0.0536, 0.7994], ["O", 0.5621, 0.6717, 0.5458], ["O", 0.3424, 0.1255, 0.7599], ["O", 0.5087, 0.2575, 0.7108], ["O", 0.2951, 0.8229, 0.8596], ["Be", 0.0869, 0.1071, 0.612], ["O", 0.2604, 0.5054, 0.9448], ["Be", 0.231, 0.6976, 0.8556], ["Be", 0.1148, 0.3643, 0.5111], ["O", 0.697, 0.3946, 0.5812], ["Be", 0.9923, 0.2059, 0.9206], ["Be", 0.1766, 0.6338, 0.6208], ["O", 0.8957, 0.3972, 0.6279], ["O", 0.8752, 0.877, 0.4507], ["O", 0.4275, 0.0225, 0.8382], ["Be", 0.8092, 0.8306, 0.6098], ["Be", 0.165, 0.6025, 0.9338], ["Si", 0.5773, 0.8665, 0.9141], ["Be", 0.1181, 0.7688, 0.5152], ["O", 0.515, 0.1441, 0.6149], ["O", 0.0386, 0.4655, 0.4842], ["O", 0.93, 0.7753, 0.5968], ["Be", 0.7553, 0.5787, 0.8671], ["O", 0.0332, 0.6394, 0.7362], ["Be", 0.1094, 0.5193, 0.7199], ["O", 0.4699, 0.4887, 0.7016], ["Be", 0.2028, 0.1166, 0.8739], ["Si", 0.8445, 0.9938, 0.8092], ["O", 0.0492, 0.6636, 0.535], ["O", 0.2066, 0.006, 0.7066], ["Be", 0.9729, 0.7133, 0.6985], ["Be", 0.975, 0.5003, 0.6546], ["O", 0.5389, 0.5522, 0.4742], ["Be", 0.1623, 0.2668, 0.5836], ["Be", 0.4406, 0.1472, 0.8697], ["Be", 0.3337, 0.2426, 0.5256], ["O", 0.8678, 0.2677, 0.9021], ["Si", 0.6173, 0.3616, 0.8685], ["O", 0.1988, 0.7429, 0.4779], ["O", 0.2487, 0.5167, 0.7348], ["Be", 0.41, 0.247, 0.606], ["O", 0.5747, 0.6208, 0.7645], ["Si", 0.7565, 0.3428, 0.6242], ["O", 0.4858, 0.1716, 0.9676], ["O", 0.3033, 0.247, 0.5728], ["O", 0.102, 0.1288, 0.9086], ["Si", 0.6139, 0.7293, 0.5876], ["Si", 0.5194, 0.3666, 0.6749], ["O", 0.1269, 0.2291, 0.6328], ["Be", 0.9325, 0.0738, 0.7309], ["Si", 0.394, 0.7433, 0.6565], ["O", 0.0844, 0.9682, 0.6269], ["O", 0.5448, 0.009, 0.924], ["O", 0.5612, 0.0129, 0.4754], ["O", 0.4191, 0.8202, 0.7875], ["O", 0.131, 0.6449, 0.8872], ["O", 0.7693, 0.809, 0.6574], ["O", 0.5358, 0.8268, 0.8654], ["O", 0.378, 0.3673, 0.9963], ["Be", 0.0532, 0.8401, 0.5865], ["Be", 0.3245, 0.9799, 0.6849], ["Be", 0.7587, 0.519, 0.5753], ["O", 0.4977, 0.4309, 0.8481], ["Be", 0.0026, 0.959, 0.6683], ["O", 0.1619, 0.8448, 0.7725], ["O", 0.1509, 0.1342, 0.992], ["Be", 0.3494, 0.5783, 0.6998], ["O", 0.3766, 0.3912, 0.4453], ["Si", 0.5845, 0.1387, 0.502], ["Be", 0.2108, 0.1039, 0.9407], ["O", 0.4267, 0.3538, 0.6364], ["O", 0.9008, 0.617, 0.6723], ["O", 0.8923, 0.5281, 0.5574], ["O", 0.9129, 0.0657, 0.6808], ["O", 0.0747, 0.1238, 0.5632], ["O", 0.7013, 0.6674, 0.837], ["O", 0.4601, 0.2095, 0.51], ["Be", 0.2799, 0.7702, 0.7861], ["Be", 0.0929, 0.3777, 0.819], ["O", 0.7216, 0.834, 0.9056], ["O", 0.8378, 0.1134, 0.8392], ["O", 0.0863, 0.8932, 0.5402], ["O", 0.3222, 0.8756, 0.6516], ["O", 0.2233, 0.2746, 0.7144], ["Be", 0.9857, 0.5519, 0.5195], ["Be", 0.1375, 0.3094, 0.6747], ["Be", 0.6003, 0.6529, 0.4991], ["Be", 0.0006, 0.637, 0.8687], ["Be", 0.5998, 0.1575, 0.9361], ["Be", 0.334, 0.1099, 0.8095], ["O", 0.1125, 0.645, 0.9769], ["O", 0.7185, 0.6311, 0.6075], ["O", 0.2221, 0.2791, 0.4912], ["O", 0.9121, 0.757, 0.9552], ["Be", 0.8311, 0.8559, 0.9384], ["O", 0.4461, 0.0431, 0.6907], ["Be", 0.9775, 0.6478, 0.5784], ["O", 0.0244, 0.8482, 0.6988], ["Be", 0.8241, 0.2798, 0.9534], ["Be", 0.6979, 0.623, 0.7898], ["O", 0.7574, 0.1899, 0.6209]]}, "structure_after_r2scan": {"lattice_angstrom": [[10.88, 0.0, 0.0], [0.0, 10.88, 0.0], [0.0, 0.0, 31.387]], "sites_fractional": [["Si", 0.9728, 0.9863, 0.4343], ["Si", 0.2748, 0.287, 0.4367], ["Si", 0.975, 0.457, 0.4331], ["Si", 0.2674, 0.7769, 0.431], ["Si", 0.483, 0.9692, 0.4302], ["Si", 0.7535, 0.2675, 0.4309], ["Si", 0.4834, 0.4933, 0.4292], ["Si", 0.7698, 0.7732, 0.4359], ["Si", 0.1245, 0.3685, 0.3898], ["Si", 0.3741, 0.128, 0.3951], ["Si", 0.1226, 0.885, 0.391], ["Si", 0.3694, 0.6305, 0.3885], ["Si", 0.6206, 0.3793, 0.3878], ["Si", 0.8667, 0.1245, 0.3906], ["Si", 0.6276, 0.8681, 0.3883], ["Si", 0.8786, 0.6239, 0.3954], ["Si", 0.9978, 0.2445, 0.3467], ["Si", 0.2503, 0.0064, 0.3478], ["Si", 0.0015, 0.7492, 0.3487], ["Si", 0.2469, 0.5005, 0.3465], ["Si", 0.4979, 0.2475, 0.3472], ["Si", 0.7475, 0.999, 0.3459], ["Si", 0.4997, 0.7474, 0.3453], ["Si", 0.753, 0.5038, 0.3476], ["Si", 0.125, 0.125, 0.3033], ["Si", 0.375, 0.375, 0.3033], ["Si", 0.125, 0.625, 0.3033], ["Si", 0.375, 0.875, 0.3033], ["Si", 0.625, 0.125, 0.3033], ["Si", 0.875, 0.375, 0.3033], ["Si", 0.625, 0.625, 0.3033], ["Si", 0.875, 0.875, 0.3033], ["Si", 0.0, 0.0, 0.26], ["Si", 0.25, 0.25, 0.26], ["Si", 0.0, 0.5, 0.26], ["Si", 0.25, 0.75, 0.26], ["Si", 0.5, 0.0, 0.26], ["Si", 0.75, 0.25, 0.26], ["Si", 0.5, 0.5, 0.26], ["Si", 0.75, 0.75, 0.26], ["Si", 0.125, 0.375, 0.2166], ["Si", 0.375, 0.125, 0.2166], ["Si", 0.125, 0.875, 0.2166], ["Si", 0.375, 0.625, 0.2166], ["Si", 0.625, 0.375, 0.2166], ["Si", 0.875, 0.125, 0.2166], ["Si", 0.625, 0.875, 0.2166], ["Si", 0.875, 0.625, 0.2166], ["Si", 0.0, 0.25, 0.1733], ["Si", 0.25, 0.0, 0.1733], ["Si", 0.0, 0.75, 0.1733], ["Si", 0.25, 0.5, 0.1733], ["Si", 0.5, 0.25, 0.1733], ["Si", 0.75, 0.0, 0.1733], ["Si", 0.5, 0.75, 0.1733], ["Si", 0.75, 0.5, 0.1733], ["Si", 0.125, 0.125, 0.13], ["Si", 0.375, 0.375, 0.13], ["Si", 0.125, 0.625, 0.13], ["Si", 0.375, 0.875, 0.13], ["Si", 0.625, 0.125, 0.13], ["Si", 0.875, 0.375, 0.13], ["Si", 0.625, 0.625, 0.13], ["Si", 0.875, 0.875, 0.13], ["Si", 0.0042, 0.9911, 0.0878], ["Si", 0.2433, 0.257, 0.0892], ["Si", 0.0003, 0.5001, 0.0862], ["Si", 0.2505, 0.7485, 0.0829], ["Si", 0.5071, 0.9925, 0.0869], ["Si", 0.7507, 0.2506, 0.0875], ["Si", 0.4992, 0.5004, 0.0852], ["Si", 0.7515, 0.755, 0.0837], ["Si", 0.1339, 0.388, 0.0414], ["Si", 0.3692, 0.1211, 0.0534], ["Si", 0.1103, 0.8637, 0.039], ["Si", 0.3812, 0.6265, 0.0372], ["Si", 0.6208, 0.365, 0.0429], ["Si", 0.8832, 0.124, 0.0485], ["Si", 0.6354, 0.8892, 0.0357], ["Si", 0.8744, 0.6193, 0.042], ["Si", 0.0321, 0.2265, 0.0094], ["Si", 0.2335, 0.0165, 0.0102], ["Si", 0.9958, 0.7242, 0.9913], ["Si", 0.2807, 0.4779, 0.993], ["Si", 0.4651, 0.2529, 0.007], ["Si", 0.764, 0.043, 0.9934], ["Si", 0.5417, 0.7232, 0.9964], ["Si", 0.7334, 0.5037, 0.0011], ["O", 0.2468, 0.6294, 0.8071], ["O", 0.3781, 0.8715, 0.4462], ["O", 0.8616, 0.3643, 0.4455], ["Be", 0.1817, 0.8644, 0.6245], ["O", 0.6916, 0.8496, 0.5778], ["O", 0.2307, 0.3884, 0.8163], ["O", 0.8827, 0.5456, 0.8817], ["O", 0.2911, 0.6119, 0.6487], ["Be", 0.8201, 0.4402, 0.9101], ["Be", 0.5198, 0.7397, 0.7433], ["O", 0.0817, 0.3532, 0.5545], ["Si", 0.4674, 0.1107, 0.7315], ["O", 0.5666, 0.2217, 0.8883], ["O", 0.8159, 0.0182, 0.7589], ["O", 0.0538, 0.4742, 0.7862], ["O", 0.8726, 0.9838, 0.5454], ["O", 0.9799, 0.9386, 0.8146], ["Be", 0.1968, 0.1214, 0.7305], ["O", 0.0176, 0.0514, 0.4794], ["Be", 0.663, 0.9502, 0.7583], ["Be", 0.1244, 0.8862, 0.7268], ["Be", 0.6338, 0.1343, 0.5891], ["Be", 0.738, 0.9614, 0.5476], ["O", 0.6296, 0.8351, 0.7292], ["O", 0.1886, 0.0858, 0.8251], ["Be", 0.5366, 0.0528, 0.6526], ["O", 0.3219, 0.123, 0.9009], ["Be", 0.2041, 0.5139, 0.7859], ["O", 0.7239, 0.8908, 0.815], ["O", 0.9558, 0.2498, 0.9645], ["Be", 0.7806, 0.0812, 0.6573], ["O", 0.0628, 0.4213, 0.6824], ["Be", 0.6825, 0.8714, 0.6846], ["O", 0.0532, 0.5401, 0.6096], ["O", 0.3902, 0.2159, 0.8288], ["Be", 0.2955, 0.3631, 0.7319], ["O", 0.6398, 0.6123, 0.9838], ["O", 0.9782, 0.2792, 0.8253], ["O", 0.6907, 0.2133, 0.4744], ["Be", 0.4046, 0.061, 0.9396], ["Be", 0.4995, 0.4912, 0.747], ["O", 0.6516, 0.0802, 0.5438], ["O", 0.1613, 0.75, 0.5994], ["O", 0.5042, 0.7398, 0.622], ["O", 0.6646, 0.005, 0.6657], ["O", 0.6616, 0.3646, 0.6614], ["Si", 0.0103, 0.0112, 0.5298], ["Be", 0.7859, 0.6583, 0.6466], ["Si", 0.4112, 0.8617, 0.8332], ["O", 0.8317, 0.9704, 0.9564], ["O", 0.6803, 0.4564, 0.8905], ["Be", 0.0439, 0.8149, 0.8021], ["O", 0.7108, 0.731, 0.4802], ["Be", 0.6803, 0.7918, 0.8486], ["O", 0.5734, 0.0573, 0.7601], ["Si", 0.8481, 0.2466, 0.8456], ["O", 0.7155, 0.1696, 0.9641], ["O", 0.5048, 0.7763, 0.9484], ["O", 0.4114, 0.3868, 0.7669], ["Si", 0.3787, 0.3559, 0.8163], ["O", 0.72, 0.3117, 0.83], ["O", 0.9853, 0.6881, 0.8169], ["Be", 0.987, 0.4217, 0.5835], ["O", 0.2903, 0.9953, 0.9618], ["O", 0.0523, 0.0926, 0.753], ["O", 0.4162, 0.7047, 0.7034], ["Si", 0.9565, 0.5873, 0.7777], ["O", 0.794, 0.4224, 0.9606], ["O", 0.8156, 0.5605, 0.7722], ["Be", 0.0777, 0.0478, 0.7986], ["O", 0.5578, 0.6676, 0.5419], ["O", 0.3361, 0.113, 0.7573], ["O", 0.509, 0.2389, 0.7081], ["O", 0.2842, 0.8084, 0.8524], ["Be", 0.0848, 0.0961, 0.6111], ["O", 0.2529, 0.4985, 0.943], ["Be", 0.2237, 0.6793, 0.8529], ["Be", 0.1153, 0.3587, 0.5074], ["O", 0.694, 0.3801, 0.5778], ["Be", 0.9879, 0.2168, 0.9183], ["Be", 0.1715, 0.62, 0.6172], ["O", 0.8909, 0.3826, 0.6244], ["O", 0.8758, 0.8771, 0.4478], ["O", 0.42, 0.0087, 0.8351], ["Be", 0.8086, 0.8205, 0.6069], ["Be", 0.1593, 0.5967, 0.9322], ["Si", 0.5697, 0.8588, 0.9122], ["Be", 0.1186, 0.7576, 0.5075], ["O", 0.5096, 0.1243, 0.6116], ["O", 0.0398, 0.465, 0.4821], ["O", 0.924, 0.7583, 0.5923], ["Be", 0.748, 0.5677, 0.8664], ["O", 0.0253, 0.6262, 0.733], ["Be", 0.1022, 0.5064, 0.7173], ["O", 0.4634, 0.472, 0.6982], ["Be", 0.1994, 0.1177, 0.8719], ["Si", 0.8356, 0.9855, 0.8093], ["O", 0.046, 0.6616, 0.5342], ["O", 0.2011, 0.9904, 0.7061], ["Be", 0.9653, 0.702, 0.6957], ["Be", 0.9693, 0.4861, 0.6517], ["O", 0.5468, 0.5534, 0.4693], ["Be", 0.1578, 0.2496, 0.579], ["Be", 0.4372, 0.1351, 0.8671], ["Be", 0.3348, 0.2362, 0.5224], ["O", 0.8668, 0.2848, 0.8971], ["Si", 0.609, 0.3488, 0.8641], ["O", 0.1993, 0.7231, 0.4721], ["O", 0.2421, 0.5034, 0.7314], ["Be", 0.4046, 0.2276, 0.6029], ["O", 0.568, 0.6045, 0.7617], ["Si", 0.7514, 0.3279, 0.621], ["O", 0.4812, 0.1671, 0.9645], ["O", 0.3001, 0.2318, 0.5693], ["O", 0.099, 0.1421, 0.9058], ["Si", 0.6092, 0.7206, 0.5845], ["Si", 0.5146, 0.3488, 0.6724], ["O", 0.1233, 0.2217, 0.6294], ["Be", 0.9256, 0.0653, 0.7305], ["Si", 0.3866, 0.7315, 0.653], ["O", 0.0835, 0.9649, 0.6288], ["O", 0.5367, 0.0019, 0.9204], ["O", 0.56, 0.0098, 0.4728], ["O", 0.4148, 0.8045, 0.7845], ["O", 0.1245, 0.6318, 0.8846], ["O", 0.7651, 0.7966, 0.6544], ["O", 0.5267, 0.815, 0.8636], ["O", 0.3781, 0.3637, 0.9915], ["Be", 0.0491, 0.7888, 0.57], ["Be", 0.3147, 0.9637, 0.6821], ["Be", 0.7523, 0.506, 0.572], ["O", 0.489, 0.4187, 0.8438], ["Be", 0.9993, 0.9513, 0.6679], ["O", 0.1541, 0.8303, 0.7714], ["O", 0.1435, 0.1333, 0.9894], ["Be", 0.344, 0.5643, 0.6963], ["O", 0.3787, 0.3919, 0.443], ["Si", 0.5866, 0.1344, 0.4995], ["Be", 0.2026, 0.1057, 0.9391], ["O", 0.4223, 0.333, 0.6339], ["O", 0.896, 0.6046, 0.6682], ["O", 0.8881, 0.5166, 0.5542], ["O", 0.905, 0.0555, 0.6806], ["O", 0.0764, 0.1095, 0.5617], ["O", 0.6951, 0.6561, 0.835], ["O", 0.464, 0.2077, 0.5083], ["Be", 0.272, 0.758, 0.7873], ["Be", 0.0834, 0.3594, 0.8129], ["O", 0.7139, 0.826, 0.9021], ["O", 0.8267, 0.0997, 0.8422], ["O", 0.0871, 0.8806, 0.5328], ["O", 0.3095, 0.8603, 0.6482], ["O", 0.217, 0.2607, 0.7114], ["Be", 0.9833, 0.5476, 0.5172], ["Be", 0.1325, 0.2975, 0.6717], ["Be", 0.6015, 0.6541, 0.4956], ["Be", 0.9935, 0.6227, 0.8667], ["Be", 0.5942, 0.1494, 0.9336], ["Be", 0.3273, 0.0967, 0.8071], ["O", 0.1109, 0.6481, 0.974], ["O", 0.711, 0.6182, 0.6043], ["O", 0.2249, 0.2764, 0.4881], ["O", 0.9099, 0.7511, 0.9505], ["Be", 0.8232, 0.847, 0.9355], ["O", 0.4369, 0.0277, 0.6878], ["Be", 0.9648, 0.6262, 0.5785], ["O", 0.0165, 0.8364, 0.6974], ["Be", 0.8133, 0.2766, 0.957], ["Be", 0.6903, 0.6098, 0.7879], ["O", 0.7512, 0.1752, 0.6189]]}, "definitions": "The barrier for holes is the channel's valence edge less the insulator's, and that for electrons is the insulator's conduction edge less the channel's. By our own rule, the glass's valence edge passes over one filled level for every 20 anions, which in oxides usually puts it 0.2 to 0.7 eV under the highest, and with nitrogen can put it further. Its conduction edge passes over up to as many empty levels that are spread over fewer than ten atoms.", "run_times": ["r²SCAN and HSE06 on the channel's crystal in our DFT code (8 atoms): 26 s on 16 vCPUs (Intel Xeon).", "melt, quench and vibrations of the glass with PET-MAD, 6 runs (143 atoms): 2,353 to 3,556 s each on 4 vCPUs (AMD EPYC).", "r²SCAN relaxation of the glass in our DFT code, 6 runs (143 atoms): 131 to 321 s each on 16 vCPUs (AMD EPYC, Intel Xeon).", "levels of the glass in our DFT code, once with HSE06 and twice with dielectric-dependent PBE0, 6 runs (143 atoms): 154 to 404 s each on 16 vCPUs (AMD EPYC, Intel Xeon).", "melt and quench of the insulator on the channel with PET-MAD, 10 runs (258 atoms): 730 to 1,785 s each on 16 vCPUs (AMD EPYC, Intel Xeon).", "r²SCAN relaxation of the stack in our DFT code, 10 runs (258 atoms): 112 to 504 s each on 16 vCPUs (AMD EPYC, Intel Xeon)."]}